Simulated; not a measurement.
{"formula": "SrFeC", "space_group": "P4/nmm", "property": "altermagnetism and spin splitting", "method": {"name": "r²SCAN+rVV10", "program": "dft", "known_error": "Its classing of a given order agreed with a second analysis for all 137 antiferromagnets in our tests, so it is as sure as the calculated order and structure."}, "notes": ["In the calculated order, spins are opposed in all of the Fe–Fe pairs at 2.49 Å and in none at 3.53 Å. The real crystal's pattern can be another.", "The remaining notes are on the crystal's structure and ground state.", "r²SCAN puts the magnetic metals Cr, Fe and Co too low in energy beside many of their compounds, so one that has been made can seem unstable, most of all where that element is among its competing phases.", "r²SCAN+rVV10 can give a metal moments that are too large, or that the real one lacks, and can choose the wrong order."], "structure": {"origin_choice": 2, "cell": {"a": 3.528, "c": 8.724}, "sites": [["Sr", "2c", 0.25, 0.25, 0.29], ["Fe", "2a", 0.75, 0.25, 0], ["C", "2c", 0.25, 0.25, 0.9048]], "relaxed_in": "r²SCAN+rVV10", "starting_structure": "a calculated one from the Open Quantum Materials Database"}, "values": {"is_altermagnet": false}, "ground_state": {"method": "r²SCAN+rVV10", "program": "dft", "energy_above_hull_meV_per_atom": 168, "magnetic_order": "antiferromagnetic"}, "notes_on_the_results": {"notes": ["It isn't an altermagnet, since an inversion takes one spin's atoms to the other's, which makes the two spins' bands the same at every k-point. None of the orders that were searched is one."]}}